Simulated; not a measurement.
{"formula": "Nb2Co2Ir", "space_group": "P4/mbm", "property": "electric field gradients and quadrupole couplings", "method": {"name": "r²SCAN", "program": "dft", "known_error": "These runs use the DFT code's usual PAW data, as the ground state did."}, "notes": ["The gradients are for atoms at rest. Vzz is the tensor's principal value of largest size. A coupling is the size of eQVzz/h, for the isotope's tabulated quadrupole moment Q (Stone, IAEA, INDC(NDS)-0833, 2021).", "Spin–orbit coupling is left out, which can move the gradients at and beside Ir. In our tests it moved some heavy elements' by next to nothing, and Bi's in Bi₂Se₃ by over half.", "The gradients are those of the magnetic state, whose order, uneven filling of the orbitals or slight distortion can give a site a gradient or an asymmetry that the structure's symmetry forbids. Where it makes a site's atoms differ, the largest is given. An NQR line leaves out the hyperfine field of that order, which would split it.", "The remaining notes are on the crystal's structure and ground state.", "r²SCAN puts the magnetic metals Cr, Fe and Co too low in energy beside many of their compounds, so one that has been made can seem unstable, most of all where that element is among its competing phases.", "r²SCAN can give a metal moments that are too large, or that the real one lacks, and can choose the wrong order."], "caution": "Some of these results are doubtful; see the notes after them.", "structure": {"cell": {"a": 6.762, "c": 3.086}, "sites": [["Nb", "4g", 0.1823, 0.6823, 0], ["Co", "4h", 0.3805, 0.8805, 0.5], ["Ir", "2b", 0, 0, 0.5]], "relaxed_in": "r²SCAN", "starting_structure": "a calculated one from the Alexandria database"}, "values": {"sites": {"Nb": {"Vzz_1e21_V_per_m2": 1.97, "asymmetry": 0.87, "isotope": "93Nb", "quadrupole_coupling_size_MHz": 15.3, "highest_NQR_line_MHz": 2.38}, "Co": {"Vzz_1e21_V_per_m2": 3.22, "asymmetry": 0.11, "isotope": "59Co", "quadrupole_coupling_size_MHz": 32.7, "highest_NQR_line_MHz": 7.01}, "Ir": {"Vzz_1e21_V_per_m2": 16.8, "asymmetry": 0.0, "Vzz_axis": "along c", "isotope": "191Ir", "quadrupole_coupling_size_MHz": 331, "highest_NQR_line_MHz": 166}}}, "ground_state": {"method": "r²SCAN", "program": "dft", "energy_above_hull_meV_per_atom": 54, "magnetic_order": "antiferromagnetic"}, "notes_on_the_results": {"notes": ["By Löwdin's projections in the DFT code, Ir's d orbitals hold 7.93 electrons, and dxy + dx²−y² − (dxz + dyz)/2 − dz² is 0.00, with z along the axis of Vzz. These counts move charge from anions to cations, so they compare only between sites with like neighbours, and to about 0.03 electron. A positive imbalance makes Vzz more positive, but uneven p orbitals, which aren't counted, often outweigh it.", "The gradient at Ir is less sure than the known error says.", "At Nb and Co, a coarser mesh of k-points may change the gradient by up to a quarter, or by 0.04 × 10²¹ V/m² where it is small.", "Where the asymmetry is near 1, Vzz's sign and axis say little."]}, "run_times": {"this_property": ["r²SCAN single point with electric field gradients (10 atoms, 2,754 k-points, spin-polarised): 3.0 min on 16 vCPUs (Intel Xeon).", "r²SCAN single point with electric field gradients on a coarser k-mesh as a check (10 atoms, 1,274 k-points, spin-polarised): 3.3 min on 4 vCPUs (Intel Xeon).", "r²SCAN single point (10 atoms, 648 k-points, spin-polarised): 60 s on 16 vCPUs (AMD EPYC).", "Together these used 78 vCPU-minutes."]}}